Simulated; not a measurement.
{"property": "core-level binding energies and their shifts (XPS)", "surface": "amorphous InGaZnO₄ with 6.9 OH per nm²", "species": "What this step leaves on the surface.", "step": "Later ligand exchange, on amorphous InGaZnO₄ with 6.9 OH per nm²: first Ti(OiPr)₄ binds at O–H and loses OiPr as iPrOH; and in this step the grafted group loses OiPr as iPrOH to another O–H", "equation": "O–H* + O–Ti(OiPr)₃* → (O)₂Ti(OiPr)₂* + iPrOH", "notation": "A star marks what is bound to the surface. The atoms before a grafted atom count the surface's hydrogens that its ligands have taken, and it may be bonded to more. OiPr is isopropoxo.", "molecules": ["Ti(OiPr)₄, tetraisopropoxotitanium (TTIP)", "iPrOH, isopropanol"], "structure_from": "r²SCAN+rVV10 in our DFT code relaxed it, after a search with a learned potential. In that functional the step's energy is +1.09 eV, where a negative one is downhill. That doesn't show that the step occurs, and the product may have lower forms.", "series": ["Core levels after a step on several surfaces: first Ti(OiPr)₄ binds at X–H and loses OiPr as iPrOH; and in this step the grafted group loses OiPr as iPrOH to another X–H, changing the surface", "Core levels after a step on amorphous InGaZnO₄ with 6.9 OH per nm²: first TiL₄ binds at O–H and loses L as HL; and in this step the grafted group loses L as HL to another O–H, changing the ligand L", "Core levels after a step on amorphous InGaZnO₄ with 6.9 OH per nm²: Ti(OiPr)₄ loses one OiPr after another, the first as it arrives from the gas, changing the number of ligands already lost"], "slab": "The slab was cut from a glass that the learned potential PET-MAD-S 1.6 quenched from the melt, and that r²SCAN+rVV10 relaxed to zero stress. Its lower part is held, and carries three split water molecules. That potential placed the water, and annealed the slab, and r²SCAN+rVV10 then chose among several forms. Here its cell has 57 O, 12 Zn, 12 In, 12 Ga, 26 H, Ti and 6 C in all, on 1.16 nm², which makes 0.86 of the added species per nm². This is one patch of 1.2 nm² of one glass, whose sites differ from each other and from other patches'. The clean face is metastable, as a rearranged form of a slab of 105 atoms lies about 0.4 eV lower in r²SCAN+rVV10.", "definition": "A binding energy is the energy that takes one electron out of that atom's core shell, with the other electrons relaxed and the nuclei held, as in the main line of an X-ray photoelectron spectrum (XPS). It counts from the clean face's vacuum level, with the substrate's own lines held where they are on the clean face, as spectra are aligned in practice. A measured spectrum counts from the sample's Fermi level, and so lies several eV lower, so it's the distances between the lines here, the substrate's included, that compare with one. A shift is this line less the other, so that a positive one is a higher binding energy. Its initial-state part is the change in the depth of the shell's Kohn–Sham level without a hole, and its final-state part is the rest, which is negative where the hole is better screened. Satellites, multiplets and vibrations are left out.", "method": "Plane-wave PAW DFT in VASP 6.6.1, in r²SCAN, HSE06 and PBEsol, all on that one structure, with a cutoff of 450 eV, real-space projectors, Gaussian smearing of 0.05 eV, the Γ point, and the Coulomb kernel cut off across the vacuum. The PAW files are O, Zn, In_d, Ga_d, H, Ti_sv and C. Each energy is the difference of two self-consistent total energies, with and without the hole (ΔSCF). The hole is spherical and has no spin, and the rest of the core is frozen. The runs have no spin. The electron leaves the slab. Our own classical correction turns the thin slab, with a hole in every cell, into a thick solid with one hole. It treats the hole as a charge in a layered dielectric (after Komsa and Pasquarello, Phys. Rev. Lett. 110, 095505, 2013), whose permittivity is the slab's own answer to a field in r²SCAN. With a hole the bands' fillings are held, with few or no empty bands, so VASP's warnings of too few bands and of their order are expected. The energy is minimised until a step gains under 3 meV, or for at most 16 steps (twice, if those still gain over 30), in PBEsol from the ground state's orbitals, and then in each other functional from the last one's. That aims at the state which grows out of the ground state, though where the hole pulls an empty level down, electrons can drift into it. Charges are Bader's, from critic2, and count the hole's own. They're only a rough guide to a shift, since a hole makes its atom's basin swell, and the border between two atoms of one element moves easily. So a species' gain of Bader electrons overstates what the hole draws from the slab, most of all where its atom is bonded to the surface. A bond here is a distance within about 0.4 Å of the sum of two covalent radii.", "scale": "The calculation gives only differences, so each functional is made to match one measured line of each element, which no shift depends on: Ti 2p3/2 at 453.8 eV from the Fermi level in titanium (as given by the X-Ray Data Booklet), with HSE06 made to match r²SCAN on TiCl4 gas instead; O 1s at 539.9 eV in H2O gas (as given by Ozaki et al., 2016); C 1s at 290.84 eV in CH4 gas (as given by Wang and Chong, 2025); Ga 2p3/2 at 1116.4 eV from the Fermi level in gallium (as given by the X-Ray Data Booklet), with HSE06 made to match r²SCAN on GaMe3 gas instead; In 3d5/2 at 443.9 eV from the Fermi level in indium (as given by the X-Ray Data Booklet), with HSE06 made to match r²SCAN on InMe3 gas instead; Zn 2p3/2 at 1021.8 eV from the Fermi level in zinc (as given by the X-Ray Data Booklet), with HSE06 made to match r²SCAN on ZnMe2 gas instead. ", "known_errors": "Our lab check was on OH, water and small molecules on oxides, half of them on TiO₂. r²SCAN missed 14 measured shifts between two lines of one element in one sample by 0.30 eV on average, or 11% of their mean size (HSE06 by 0.31 eV and PBEsol by 0.29 eV), and by 1.1 at most, and had the right sign in 14 of the 14 of 0.2 eV or more. It missed 4 distances between lines of unlike elements by 0.34 eV on average, or 0.16% (HSE06 by 0.26 eV and PBEsol by 0.53 eV), and by 0.5 at most. That met our own marks. It had no case like this one, with such a species on this sort of substrate, so these values' errors may be larger. A transition metal's own line in a compound is less sure: r²SCAN missed 6 measured shifts of Ti, Cr, Fe and Co between gases by 0.45 eV on average, or 18% (HSE06 by 0.30 eV). The scale of Ti, Ga, In and Zn is set in a metallic crystal, and carries over to other materials less well. On such scales r²SCAN's binding energies of gases were off from measurements by -0.1 to +0.1 eV for Sn, -1.2 to -0.3 eV for Ti, -1.1 to -0.3 eV for Cr, +0.3 to +0.4 eV for Fe and +0.2 to +0.9 eV for Co (at most 0.3%), and no other element was tested. A distance between such a line and another element's has that error too, and shifts between like compounds should be surer. On the molecules by which we chose the PAW files, r²SCAN's shifts differed on average from those of all-electron PySCF, whose whole core relaxes, by 0.09 eV for Ti (3%; 3 molecules; 0.10 eV in the final-state part alone), 0.03 eV for O (2%; 8 molecules; 0.05 eV in the final-state part alone), 0.05 eV for C (1%; 10 molecules; 0.03 eV in the final-state part alone), 0.04 eV for Ga (2%; 4 molecules; 0.29 eV in the final-state part alone), 0.04 eV for In (2%; 3 molecules; 0.08 eV in the final-state part alone) and 0.14 eV for Zn (6%; 3 molecules; 0.29 eV in the final-state part alone). In tests on a few insulators and semiconductors, a line moved by 0.03 eV on average and 0.16 at most with the holes twice as far apart, at the same coverage (21 holes, in PBEsol); by 0.03 eV on average and 0.10 at most with a thicker slab (9 holes, in PBEsol); by 0.01 eV on average and 0.08 at most with a finer k-mesh (15 holes, in PBEsol); by 0.03 eV on average and 0.13 at most with a cutoff of 600 eV and exact projectors (9 holes, in r²SCAN). Between our thin slabs of one compound, the distance of the substrate's own lines from each other varies by up to about 0.4 eV (0.7 in SrTiO₃). No shift of a surface species from a free molecule was checked against measurements, and such a one also has the error of the face's vacuum level. The lines are for this coverage, and include the field of the species in the other cells. In three PBEsol tests outside metals, a quarter of the coverage moved a line by 0.14 to 0.37 eV, or 14 to 27% of the species' change to the vacuum level. A line also depends on its structure: bonds 0.02 Å shorter moved one molecule's Hf 4f by 0.22 eV.", "substrate": {"about": "Its own lines are of a hole on one atom near the clean slab's middle, which is only 5 Å under its outermost atoms, moved by their initial-state shifts to the mean of that element's atoms there.", "binding_energy_eV": {"In 3d5/2": {"r²SCAN": 448.97, "HSE06": 449.05, "PBEsol": 448.82}, "Ga 2p3/2": {"r²SCAN": 1121.72, "HSE06": 1121.84, "PBEsol": 1121.49}, "Zn 2p3/2": {"r²SCAN": 1025.85, "HSE06": 1025.97, "PBEsol": 1025.75}, "O 1s": {"r²SCAN": 534.55, "HSE06": 534.54, "PBEsol": 534.64}}, "standard_deviation_of_those_atoms'_levels_in_r²SCAN_eV": {"In": 0.35, "Ga": 0.36, "Zn": 0.21, "O": 0.43}, "electronic_permittivity_in_the_slab's_middle_in_r²SCAN": 4.0, "change_of_the_vacuum_level_from_the_clean_face's_in_r²SCAN_eV": -0.22}, "lines": [{"line": "Ti 2p3/2", "atom": "Ti1", "which_is": "Ti in C6H14O2Ti, bonded to 2 O, and to 2 O of the surface", "atoms_like_it_with_itself": 1, "bond_lengths_ang": {"O": [1.81, 1.85], "surface O": [1.79, 1.81]}, "height_over_the_clean_face's_outermost_heavy_atom_ang": 0.6, "binding_energy_eV": {"r²SCAN": 461.76, "HSE06": 461.96, "PBEsol": 461.39}, "shifts": [{"from": "free Ti(OiPr)4's Ti bonded to 4 O", "eV": {"r²SCAN": -0.53, "HSE06": -0.52, "PBEsol": -0.59}, "initial-state_part_in_r²SCAN_eV": 0.21, "final-state_part_in_r²SCAN_eV": -0.74}], "in_r²SCAN": {"bader_charge_without_and_with_the_hole_e": [2.22, 2.02], "species'_gain_of_bader_electrons_with_the_hole": 0.61, "correction_for_the_hole's_images_already_included_eV": 3.03}}, {"line": "O 1s", "atom": "O2", "which_is": "O in C6H14O2Ti, bonded to C and Ti", "atoms_like_it_with_itself": 2, "bond_lengths_ang": {"C": [1.42], "Ti": [1.81]}, "height_over_the_clean_face's_outermost_heavy_atom_ang": 2.3, "binding_energy_eV": {"r²SCAN": 535.8, "HSE06": 535.85, "PBEsol": 535.84}, "shifts": [{"from": "the substrate's own line", "eV": {"r²SCAN": 1.25, "HSE06": 1.31, "PBEsol": 1.2}, "initial-state_part_in_r²SCAN_eV": 0.33, "final-state_part_in_r²SCAN_eV": 0.92}, {"from": "free Ti(OiPr)4's O bonded to C and Ti", "eV": {"r²SCAN": -0.53, "HSE06": -0.49, "PBEsol": -0.59}, "initial-state_part_in_r²SCAN_eV": 0.18, "final-state_part_in_r²SCAN_eV": -0.71}], "in_r²SCAN": {"bader_charge_without_and_with_the_hole_e": [-1.17, -0.7], "species'_gain_of_bader_electrons_with_the_hole": 0.26, "range_of_the_like_atoms'_initial-state_shifts_from_this_one_eV": [0.0, 0.11], "correction_for_the_hole's_images_already_included_eV": 3.2}}, {"line": "C 1s", "atom": "C3", "which_is": "C in C6H14O2Ti, bonded to H, O and 2 C", "atoms_like_it_with_itself": 2, "bond_lengths_ang": {"H": [1.1], "O": [1.42], "C": [1.52, 1.52]}, "height_over_the_clean_face's_outermost_heavy_atom_ang": 3.1, "binding_energy_eV": {"r²SCAN": 291.28, "HSE06": 291.39, "PBEsol": 291.24}, "shifts": [{"from": "free Ti(OiPr)4's C bonded to H, O and 2 C", "eV": {"r²SCAN": -0.47, "HSE06": -0.44, "PBEsol": -0.54}, "initial-state_part_in_r²SCAN_eV": 0.21, "final-state_part_in_r²SCAN_eV": -0.68}], "in_r²SCAN": {"bader_charge_without_and_with_the_hole_e": [0.58, -0.51], "species'_gain_of_bader_electrons_with_the_hole": 0.17, "range_of_the_like_atoms'_initial-state_shifts_from_this_one_eV": [0.0, 0.08], "correction_for_the_hole's_images_already_included_eV": 3.34}}, {"line": "C 1s", "atom": "C4", "which_is": "C in C6H14O2Ti, bonded to 3 H and C", "atoms_like_it_with_itself": 4, "bond_lengths_ang": {"H": [1.09, 1.09, 1.09], "C": [1.52]}, "height_over_the_clean_face's_outermost_heavy_atom_ang": 3.1, "binding_energy_eV": {"r²SCAN": 289.73, "HSE06": 289.8, "PBEsol": 289.67}, "shifts": [{"from": "free Ti(OiPr)4's C bonded to 3 H and C", "eV": {"r²SCAN": -0.42, "HSE06": -0.37, "PBEsol": -0.49}, "initial-state_part_in_r²SCAN_eV": 0.21, "final-state_part_in_r²SCAN_eV": -0.63}], "in_r²SCAN": {"bader_charge_without_and_with_the_hole_e": [0.01, -1.1], "species'_gain_of_bader_electrons_with_the_hole": 0.12, "range_of_the_like_atoms'_initial-state_shifts_from_this_one_eV": [-0.08, 0.25], "correction_for_the_hole's_images_already_included_eV": 3.38}}, {"line": "O 1s", "atom": "O5", "which_is": "surface O bonded to Ga, and to Ti of the species", "atoms_like_it_with_itself": 2, "bond_lengths_ang": {"Ga": [1.81], "species Ti": [1.79]}, "height_over_the_clean_face's_outermost_heavy_atom_ang": -0.3, "binding_energy_eV": {"r²SCAN": 535.08, "HSE06": 535.12, "PBEsol": 535.11}, "shifts": [{"from": "the substrate's own line", "eV": {"r²SCAN": 0.53, "HSE06": 0.58, "PBEsol": 0.47}, "initial-state_part_in_r²SCAN_eV": 0.18, "final-state_part_in_r²SCAN_eV": 0.35}], "in_r²SCAN": {"bader_charge_without_and_with_the_hole_e": [-1.19, -0.72], "correction_for_the_hole's_images_already_included_eV": 2.94}}], "agreement_of_the_functionals": {"shifts_whose_sign_they_agree_on": 6, "shifts_whose_sign_they_disagree_on": 0, "their_mean_span": "0.10 eV, or 17% of the shifts' mean size"}, "clean_face's_top_atoms'_binding_energies_in_r²SCAN_eV": ["O bonded to H, Ga and In, 2.7 Å deep: 535.99", "O bonded to H, Ga and In, 0.3 Å deep: 537.20", "O bonded to H and Ga, 0.0 Å deep: 536.09", "O bonded to H and Ga, 0.4 Å deep: 536.46", "O bonded to H and 2 Zn, 1.8 Å deep: 536.45", "O bonded to H, In and Zn, 0.5 Å deep: 535.83"], "structure": {"about": "In Å, with z along the outward normal. The atoms with lines are numbered, and the rest of the species and the slab's nearest atoms follow.", "cell_ang": [[10.829, 0.0, 0.0], [0.318, 10.751, 0.0], [0.0, 0.0, 26.0]], "atoms": ["Ti1 0.00 0.00 0.00", "O2 0.43 0.17 1.75", "C3 1.51 0.61 2.55", "C4 1.57 2.13 2.53", "O5 0.52 1.46 -0.89", "C -2.24 -2.27 0.90", "C -2.83 -1.13 0.08", "C -3.94 -0.41 0.83", "O -1.82 -0.19 -0.26", "H -1.39 -2.73 0.38", "H -1.87 -1.90 1.86", "H -2.99 -3.04 1.10", "H -3.23 -1.53 -0.86", "H -4.30 0.44 0.25", "H -4.79 -1.08 0.99", "H -3.58 -0.05 1.79", "C 2.81 -0.03 2.07", "H 2.41 2.50 3.12", "H 1.67 2.49 1.50", "H 0.64 2.54 2.93", "H 1.31 0.27 3.57", "H 3.64 0.25 2.72", "H 3.06 0.31 1.05", "H 2.72 -1.11 2.05", "O 0.95 -1.38 -0.70", "Ga 1.10 1.52 -2.61", "H 8.10 0.84 -1.54", "H -2.34 -3.78 -1.20", "H 3.04 2.20 -0.22", "H 6.64 -0.37 -2.86", "O 5.68 -3.41 -0.91", "H 5.12 -3.42 -0.13", "O 7.67 0.98 -2.41", "O 3.81 2.29 -0.79", "O 4.19 -1.00 -1.20", "O 6.10 -1.09 -3.27", "O 2.37 0.18 -2.90", "O -2.45 -4.50 -1.83", "O 1.79 3.12 -3.14", "O -0.04 0.84 -3.90", "Ga 4.97 -2.33 -2.38", "Zn 4.25 0.72 -1.93", "Ga 2.39 -1.28 -1.75", "H 5.74 3.51 -0.51", "O 6.47 3.75 -1.10"]}, "run_times": ["the ground state of a slab in VASP, in PBEsol and then r²SCAN and then HSE06, with its answer to a field (126 atoms): 2,035 s on 16 vCPUs (Intel Xeon).", "a core hole of a slab in VASP, in PBEsol and then r²SCAN and then HSE06, 5 runs (126 atoms): 1,076 to 2,040 s each on 16 vCPUs (AMD EPYC)."]}